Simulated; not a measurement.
{"guest": "Cl", "face": "tetragonal MoSi₂(112)", "about": "Cl in place of Mo, from the face inwards. That bears on whether it gathers at the face of a growing film of MoSi2, or is buried in it. The face was cut from the crystal with a = 3.22, c = 7.87 Å, with Si outermost. Its outer atoms shift off their symmetric places, in patterns that lie within 0.02 eV a cell of one another.", "method": "Plane-wave PAW DFT in VASP 6.6.1, with its usual datasets at 450 eV. rev-vdW-DF2 made the structures, from the proposals of the learned potential PET-MAD. RPBE, BEEF-vdW and r²SCAN+rVV10 are single points on those, with all lengths scaled to each one's own lattice. The face is an ideal one, in a small cell with no other defect, and energies are electronic unless they say otherwise. The slab is Mo20Si48, 10.3 Å thick with its lowest 20 atoms held, in a cell of 0.83 nm² by 24 Å. Its k-mesh is 3×2 shifted for structures and 4×4 shifted for energies, which are extrapolated from a Gaussian smearing of 0.2 eV, and have a dipole correction. The slab's runs have no spin, and each state was tested for a magnet from one start in rev-vdW-DF2. As the clean slab relaxed, an atom moved by 0.34 Å from the ideal cut. Against rev-vdW-DF2's, lengths are +0.5% in RPBE, +0.0% in BEEF-vdW, -0.5% in r²SCAN+rVV10. The guest is counted from HCl less ½ H2, in the gas, and the atom that it replaces from solid Mo, which needn't be in equilibrium with this compound.", "search": "One Mo atom was replaced in each of 3 of its planes. At each site, PET-MAD relaxed 32 starts up to 1.5 Å off the site, and DFT the lowest one or two that stayed within 2.4 Å of it and left the other atoms on theirs. Any structure in which whole planes of the film had slid was set aside, even if lower, since these values are for the unfaulted film. The guest may be lower between the atoms, on top of the face, or where a neighbour has filled the site, none of which is sought here, and nor is any barrier.", "known_errors": ["Our check against measurements, mostly quoted ones, had only lone atoms in pure metals, with no halogen and only two on a lattice site. It added the interstitials' zero-point energies. For the deepest H's energy against the enthalpy of solution in the bulk, in 14 cases (H), rev-vdW-DF2 was off by a mean 0.11 eV (24% of their mean size), and by 21% in the changes between them, which met our mark. The first figure is 42% in RPBE, 52% in BEEF-vdW and 23% in r²SCAN+rVV10. For the face's state against the deepest, beside the enthalpy of segregation, in 15 cases (C, S, Si and H), rev-vdW-DF2 was off by a mean 0.29 eV (23% of their mean size), and by 56% in the changes between them, which missed our mark. The first figure is 25% in RPBE, 25% in BEEF-vdW and 30% in r²SCAN+rVV10. Those on a lattice site were off by 0.70 eV (50%) and 0.75 eV (79%), against measurements that we had marked beforehand as weak.", "In random samples, the differences between a case's states and tops moved by a mean 0.01 eV (1% of their mean size) and at most 0.10 eV, in 174 cases, with two more k-points each way in rev-vdW-DF2. Lone atoms' formation energies then moved by a mean 0.01 eV (1% of their mean size) and at most 0.14 eV, in 171 cases. The Bader charges' grid wasn't tested.", "Our DFT code, a second code with its own datasets, differed on the energies between states and tops by a mean 0.02 eV (1% of their mean size) and at most 0.14 eV, in 122 cases, and in r²SCAN+rVV10 by a mean 0.02 eV (1% of their mean size) and at most 0.15 eV, in 122 cases. It didn't repeat the formation energies.", "On lattice sites, a larger slab moved those differences in rev-vdW-DF2 by a mean 0.11 eV (13% of their mean size) and at most 0.53 eV, in 18 cases, and the formation energies by a mean 0.09 eV (5% of their mean size) and at most 0.59 eV, in 20 cases.", "Between the atoms, a larger slab moved those differences in rev-vdW-DF2 by a mean 0.08 eV (4% of their mean size) and at most 0.37 eV, in 9 cases, and the formation energies by a mean 0.05 eV (4% of their mean size) and at most 0.20 eV, in 9 cases.", "With three times the starts, on the same potential, 1 of 119 states and 1 of 15 tops were new or over 0.05 eV lower."], "sites": [{"site_under_the_outermost_atoms_Å": 1.1, "outcome": "No minimum was found with the guest on that site. DFT's starts ended 2 with the guest over 2.4 Å from the site."}, {"site_under_the_outermost_atoms_Å": 3.1, "the_guest_lies": "beside or over the vacancy, rather than in it", "formation_energy_eV": {"rev-vdW-DF2": 5.33, "RPBE": 6.1, "BEEF-vdW": 5.95, "r²SCAN+rVV10": 6.1, "range": "0.77 eV, 13% of their mean size", "signs": "agree"}, "energy_over_that_at_5.0_Å_eV": {"rev-vdW-DF2": -0.94, "RPBE": -0.96, "BEEF-vdW": -0.96, "r²SCAN+rVV10": -1.04, "range": "0.10 eV, 10% of their mean size", "signs": "agree"}, "in_rev-vdW-DF2": {"move_off_the_site_Å": 0.98, "height_over_the_clean_face's_outermost_atoms_Å": -2.67, "nearest_neighbours_Å": {"Si": [2.31, 2.34, 2.45, 2.45, 2.59]}, "bader_charge_e": -0.93, "largest_move_of_a_film_atom_Å": 0.71, "it_and_its_neighbours_Å": "Cl 0.00 0.00 -2.67; Si 0.00 -1.47 -0.88; Si 0.00 -1.45 -4.51; Si 2.43 -0.25 -2.45; Si -2.43 -0.25 -2.45; Si 0.00 1.07 -0.31"}}, {"site_under_the_outermost_atoms_Å": 5.0, "the_guest_lies": "beside or over the vacancy, rather than in it", "formation_energy_eV": {"rev-vdW-DF2": 6.27, "RPBE": 7.05, "BEEF-vdW": 6.91, "r²SCAN+rVV10": 7.14, "range": "0.87 eV, 13% of their mean size", "signs": "agree"}, "in_rev-vdW-DF2": {"move_off_the_site_Å": 0.86, "height_over_the_clean_face's_outermost_atoms_Å": -4.66, "nearest_neighbours_Å": {"Si": [2.13, 2.42, 2.47, 2.48, 2.55]}, "bader_charge_e": -0.99, "largest_move_of_a_film_atom_Å": 0.34, "it_and_its_neighbours_Å": "Cl 0.00 0.00 -4.66; Si 0.00 -1.79 -3.50; Si 0.00 -1.57 -6.50; Si 2.43 -0.32 -4.32; Si -2.43 -0.32 -4.31; Si -0.01 0.84 -2.25"}}], "run_times": ["rev-vdW-DF2 single points on a crystal at several volumes in VASP, 2 runs (1 to 3 atoms): 353 to 444 s each on 16 vCPUs (AMD EPYC).", "RPBE single points on a crystal at several volumes in VASP, 2 runs (1 to 3 atoms): 25 to 72 s each on 16 vCPUs (AMD EPYC).", "BEEF-vdW single points on a crystal at several volumes in VASP, 2 runs (1 to 3 atoms): 420 to 454 s each on 16 vCPUs (AMD EPYC).", "r²SCAN+rVV10 single points on a crystal at several volumes in VASP, 2 runs (1 to 3 atoms): 94 to 568 s each on 16 vCPUs (AMD EPYC).", "a search with the learned potential PET-MAD, 4 runs (68 atoms): 75 to 144 s each on 16 vCPUs (AMD EPYC).", "rev-vdW-DF2 relaxation of a slab in VASP, with the learned potential PET-MAD choosing the steps, 9 runs (68 atoms): 604 to 2,353 s each on 16 vCPUs (AMD EPYC, Intel Xeon).", "rev-vdW-DF2 single point on a slab in VASP, with Bader's charges by critic2, 4 runs (68 atoms): 613 to 1,072 s each on 16 vCPUs (AMD EPYC, Intel Xeon).", "RPBE, BEEF-vdW and r²SCAN+rVV10 single points on a slab in VASP, 3 runs (68 atoms): 2,379 to 3,441 s each on 16 vCPUs (AMD EPYC, Intel Xeon).", "rev-vdW-DF2 test for spin in VASP, 3 runs (68 atoms): 1,069 to 1,297 s each on 16 vCPUs (AMD EPYC).", "rev-vdW-DF2 relaxation of a molecule, and its single points in four functionals, in VASP, 2 runs (2 atoms): 132 to 182 s each on 16 vCPUs (AMD EPYC)."]}